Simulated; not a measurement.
{"formula": "KSb", "space_group": "P2_1/c", "property": "electronic permittivity and Born charges", "method": {"name": "HSE06 perturbation theory, with the ions held, on the structure from r²SCAN+rVV10", "program": "dft", "known_error": "In our tests of HSE06 on 19 crystals without moments, the electronic permittivity was typically 2% from the measured one, and at worst 35% too low."}, "notes": ["The indices and the reflectance, at normal incidence, hold well below the gap and above the vibrations, and the polarisability is by Clausius and Mossotti's relation. A single permittivity is a mean over directions, and the single index and the reflectance follow from the mean electronic permittivity. The principal indices are listed lowest first, and the birefringence is their spread.", "Tensors have x along a and y in the plane of a and b, and a Born tensor is that of the atom at its site's listed position, with a row for each direction of the field. An element's sites are numbered in the structure's order.", "The structure's stability wasn't tested in HSE06.", "The values leave out spin–orbit coupling.", "The remaining notes are on the crystal's structure and ground state.", "Without spin–orbit coupling, a narrow gap in r²SCAN+rVV10 of a compound of Sb, Te, Hg or Tl can be too wide as well as too narrow."], "caution": "Some of these results are doubtful; see the notes after them.", "values": {"electronic_permittivity": 6.96, "refractive_index": 2.64, "principal_refractive_indices": [2.386, 2.471, 3.014], "birefringence": 0.628, "reflectance_below_the_gap": 0.203, "electronic_polarisability_Å3_per_formula_unit": 11.9, "electronic_permittivity_tensor": [[6.03, 0, 0.16], [0, 9.08, 0], [0.16, 0, 5.77]], "born_charges_e": [{"site": "K1", "mean": 1.08, "tensor": [[1.25, 0.04, -0.01], [-0.03, 1.09, -0.07], [-0.15, 0.14, 0.91]]}, {"site": "K2", "mean": 1.16, "tensor": [[0.98, 0, -0.05], [-0.15, 1.21, 0.06], [0.06, -0.11, 1.3]]}, {"site": "Sb1", "mean": -1.13, "tensor": [[-0.89, 0.48, -0.13], [0.23, -1.18, -0.03], [-0.15, -0.21, -1.31]]}, {"site": "Sb2", "mean": -1.12, "tensor": [[-1.34, 0.28, 0.19], [0.15, -1.12, 0.11], [0.25, 0.52, -0.9]]}]}, "structure": {"cell": {"a": 7.149, "b": 6.932, "c": 13.352, "beta": 115.02}, "sites": [["K", "4e", 0.2205, 0.0992, 0.3313], ["K", "4e", 0.2403, 0.6675, 0.5325], ["Sb", "4e", 0.3175, 0.1677, 0.6217], ["Sb", "4e", 0.3207, 0.5995, 0.2869]], "relaxed_in": "r²SCAN+rVV10", "starting_structure": "a measured one from the Crystallography Open Database"}, "ground_state": {"method": "r²SCAN+rVV10", "program": "dft", "energy_above_hull_meV_per_atom": 0, "magnetic_order": "none"}, "notes_on_the_results": {"notes": ["Where the gap without exact exchange is narrow or closed, as it is here, HSE06's electronic permittivity can be far off.", "The remaining notes are on the crystal's structure and ground state.", "Learned potentials relaxed some other structures of this formula and put them higher, and DFT didn't calculate them, so one may still be lower."]}, "run_times": {"this_property": ["HSE06 single point (16 atoms, 18 k-points): 34 s on 16 vCPUs (AMD EPYC).", "HSE06 DFPT permittivity and Born charges with their ground state (16 atoms, 18 k-points, further k-points of its own for the field's response): 4.1 min on 32 vCPUs (Intel Xeon).", "Together these used 2.3 vCPU-hours."]}}